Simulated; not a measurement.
{"formula": "KSm(SO4)2·H2O", "space_group": "P2_1/c", "property": "electric field gradients and quadrupole couplings", "method": {"name": "r²SCAN", "program": "our DFT code", "known_error": "In our tests on 74 crystals, 83 quadrupole couplings of various elements lay typically 10% from the measured ones, and within 25% four times in five, though small ones can be far off."}, "notes": ["The gradients are for atoms at rest. Vzz is the tensor's principal value of largest size. A coupling is the size of eQVzz/h, for the isotope's tabulated quadrupole moment Q (Stone, IAEA, INDC(NDS)-0833, 2021). A site's number counts its element's sites in the structure's order.", "Our tests had no ²H. Where water or a CH₃, NH₃ or NH₄ group turns, a measured coupling is an average, and can be far smaller.", "Any hyperfine field from the 4f moments of Sm is left out.", "The remaining notes are on the crystal's structure and ground state.", "Sm is calculated as trivalent, with its 4f electrons held in the core, so their moment and levels are left out. Its PAW file is pslibrary's, regenerated with an added f projector that was set by agreement with VASP.", "Sm's empty 4f level may really lie below the conduction band, and narrow the gap.", "The gap in r²SCAN is usually too narrow, unless a real 4f level lies inside it."], "caution": "Some of these results are doubtful; see the notes after them.", "structure": {"cell": {"a": 9.995, "b": 8.466, "c": 10.274, "beta": 118.54}, "sites": [["K", "4e", 0.2144, 0.1863, 0.1907], ["Sm", "4e", 0.265, 0.658, 0.033], ["H", "4e", 0.2765, 0.5166, 0.4301], ["H", "4e", 0.4064, 0.5018, 0.5923], ["S", "4e", 0.0499, 0.6307, 0.1766], ["S", "4e", 0.4794, 0.6832, 0.8896], ["O", "4e", 0.0539, 0.7447, 0.0683], ["O", "4e", 0.0695, 0.7124, 0.3111], ["O", "4e", 0.0988, 0.0502, 0.3896], ["O", "4e", 0.1774, 0.5185, 0.2129], ["O", "4e", 0.3048, 0.545, 0.5321], ["O", "4e", 0.3309, 0.6013, 0.8359], ["O", "4e", 0.4049, 0.079, 0.6143], ["O", "4e", 0.4603, 0.6813, 0.2904], ["O", "4e", 0.476, 0.2612, 0.959]], "relaxed_in": "r²SCAN", "starting_structure": "a calculated one from the Materials Project"}, "values": {"sites": {"K": {"Vzz_1e21_V_per_m2": -1.72, "asymmetry": 0.53, "Vzz_axis": "at 43° to its shortest bond (to O)", "isotope": "39K", "quadrupole_coupling_size_MHz": 2.51, "highest_NQR_line_MHz": 1.31}, "Sm": {"Vzz_1e21_V_per_m2": null}, "H1": {"Vzz_1e21_V_per_m2": 3.65, "asymmetry": 0.12, "isotope": "2H", "quadrupole_coupling_size_MHz": 0.252, "highest_NQR_line_MHz": 0.197}, "H2": {"Vzz_1e21_V_per_m2": 3.82, "asymmetry": 0.12, "isotope": "2H", "quadrupole_coupling_size_MHz": 0.264, "highest_NQR_line_MHz": 0.206}, "S1": {"Vzz_1e21_V_per_m2": -0.35, "asymmetry": 0.83, "isotope": "33S", "quadrupole_coupling_size_MHz": 0.589, "highest_NQR_line_MHz": 0.327}, "S2": {"Vzz_1e21_V_per_m2": -0.66, "asymmetry": 0.55, "isotope": "33S", "quadrupole_coupling_size_MHz": 1.11, "highest_NQR_line_MHz": 0.583}, "O1": {"Vzz_1e21_V_per_m2": 12.9, "asymmetry": 0.14, "isotope": "17O", "quadrupole_coupling_size_MHz": 7.96, "highest_NQR_line_MHz": 2.38}, "O2": {"Vzz_1e21_V_per_m2": 13.5, "asymmetry": 0.08, "isotope": "17O", "quadrupole_coupling_size_MHz": 8.36, "highest_NQR_line_MHz": 2.5}, "O3": {"Vzz_1e21_V_per_m2": 13.7, "asymmetry": 0.09, "isotope": "17O", "quadrupole_coupling_size_MHz": 8.45, "highest_NQR_line_MHz": 2.53}, "O4": {"Vzz_1e21_V_per_m2": 12.8, "asymmetry": 0.18, "isotope": "17O", "quadrupole_coupling_size_MHz": 7.95, "highest_NQR_line_MHz": 2.37}, "O5": {"Vzz_1e21_V_per_m2": -14.0, "asymmetry": 0.78, "isotope": "17O", "quadrupole_coupling_size_MHz": 8.69, "highest_NQR_line_MHz": 2.38}, "O6": {"Vzz_1e21_V_per_m2": 12.8, "asymmetry": 0.15, "isotope": "17O", "quadrupole_coupling_size_MHz": 7.95, "highest_NQR_line_MHz": 2.37}, "O7": {"Vzz_1e21_V_per_m2": 13.4, "asymmetry": 0.06, "isotope": "17O", "quadrupole_coupling_size_MHz": 8.3, "highest_NQR_line_MHz": 2.49}, "O8": {"Vzz_1e21_V_per_m2": 13.1, "asymmetry": 0.3, "isotope": "17O", "quadrupole_coupling_size_MHz": 8.11, "highest_NQR_line_MHz": 2.39}, "O9": {"Vzz_1e21_V_per_m2": 12.8, "asymmetry": 0.17, "isotope": "17O", "quadrupole_coupling_size_MHz": 7.89, "highest_NQR_line_MHz": 2.35}}}, "ground_state": {"method": "r²SCAN", "program": "our DFT code", "energy_above_hull_meV_per_atom": 2, "magnetic_order_without_4f_moments": "none"}, "notes_on_the_results": {"notes": ["In 10²¹ V/m², Vzz comes out as −8.29 (asymmetry 0.87) at Sm. That isn't given as a value, since the 4f electrons are frozen as a round shell, which leaves out their own gradient.", "Where the asymmetry is near 1, Vzz's sign and axis say little."]}, "run_times": {"this_property": ["Our DFT code, r²SCAN single point with electric field gradients (60 atoms, 60 k-points): 29 s on 16 vCPUs (AMD EPYC)."]}}